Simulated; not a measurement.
{"material": "amorphous Sb₃₃Ge₅Te₆₂", "family": "selector and phase-change alloys", "design": {"base": "Te", "second": "Ge", "second_percent": 5, "third": "Sb", "third_percent": 33, "fourth": null, "fourth_percent": 0}, "nominal_atomic_percent": {"Ge": 5.0, "Sb": 33.0, "Te": 62.0}, "method": "One cell of this glass, which learned potentials quenched from the melt and DFT then relaxed. One cell's values scatter about the glass's. The melts were cooled under a load, which was chosen to bring six trial glasses near their measured densities. So fast a quench leaves more disorder than a real glass has, and the composition may really crystallise or unmix. The cells were relaxed in r²SCAN+rVV10 at one k-point, without spin, first by VASP and then more tightly by our DFT code, which moved this cell's atoms by up to 0.79 Å. The density, the neighbours, the spectrum and HSE06's levels are our DFT code's, of the cells as it left them. The moduli, the formation energy and any dielectric constant are VASP's, of the cells as VASP had left them. A cell counts as relaxed if no force is over 0.15 eV/Å. A learned potential proposes how the ions follow a strain or a field, and directions in which it slides are pinned. That can leave one cell's modulus a fifth too high. The moduli are Voigt's averages, an upper bound. Neighbours are counted within 0.4 Å of the sum of their covalent radii but not across four-membered rings, and their means are over the atoms. The mean bond length averages each kind of bond's median. The formation energy is from the elements' crystals and molecules, whose runs had their own cutoff and k-meshes, with no correction. The electrons' responses are plain r²SCAN's. The spectrum is our DFT code's, of independent electrons on a 2×2×2 mesh, with the empty bands raised by HSE06's shift. Tauc's line is fitted where α is 100,000 to 400,000 per cm. The index is at 1550 nm, from that spectrum alone. The index leaves out the defects' absorption, below the Tauc gap or under 0.25 eV in r²SCAN. From that cut up to the foot of the range of Tauc's fit, or to 0.2 eV above the cut if that is higher, ε₂ is capped by a curve of Tauc's form, (1 − cut/E)², which is scaled to meet the spectrum there, so that ε₂ falls to zero with no step. That shape is a choice. The cut, and the share of ε₂ that the cap keeps, are the whole glass's. A nearly gapless cell's index can be a fifth from the others'. The gap between a cell's HSE06 levels is left out where its gap at Γ in r²SCAN+rVV10 is under 0.25 eV, as such a cell may have a lower state with spin.", "check_against_measurements": {"summary": "Against measurements on chalcogenide films and glasses, this method's mean error, and its root-mean-square error in a change, were: density 3% low and 4% (32 cases, and 1 with no value); Young's modulus 14% low and 20% (32 cases); index 7% high and 11% (18 cases); dielectric constant κ 4% high and 24% (8 cases, and 2 with no value); Tauc gap 22% low and 29% (27 cases). Over amorphous materials of all sorts, they were 1% high and 2% for 50 bond lengths, and 1% high and 13% for 53 coordination numbers. Between like materials the Tauc gap did no better than predicting no change. There were too few cases to judge dielectric constant κ. No formation energy or thermal conductivity was compared. The check didn't have the cap on the spectrum, or our DFT code's relaxation, spectra and levels, so the errors with those are untested.", "properties": {"density": {"bar": "met", "least_change_taken_as_resolved": "10%"}, "Young's modulus": {"bar": "missed, with an error in a change of 20%, against a bar of 13% and 44% for predicting no change", "least_change_taken_as_resolved": "22%"}, "refractive index": {"bar": "missed, with an error in a change of 11%, against a bar of 3.5% and 22% for predicting no change", "least_change_taken_as_resolved": "13%"}, "mean bond length": {"bar": "missed, with an error in a change of 2.7% among films, against a bar of 2% and 22% for predicting no change", "least_change_taken_as_resolved": "4%"}, "mean coordination number": {"bar": "missed, with an error in a change of 13% (15% among films), against a bar of 10% and 69% for predicting no change", "least_change_taken_as_resolved": "17%"}}, "failed": {"Tauc gap, between like materials": "an error in a change of 29%, against a bar of 9% and 24% for predicting no change"}}, "atoms_in_the_cell": {"Ge": 5, "Sb": 34, "Te": 63}, "density_g_per_cm3": 5.853, "youngs_modulus_gpa": null, "mean_coordination": 2.588, "mean_bond_length_angstrom": 2.872, "formation_energy_ev_per_atom": 0.008, "refractive_index": 4.69, "tauc_gap_ev": 0.848, "bulk_modulus_gpa": null, "shear_modulus_gpa": null, "hse06_gap_between_levels_at_gamma_ev": null, "failures": ["It gave no response to a field. As VASP had left it, its gap in r²SCAN is under 0.25 eV, which is too narrow for a finite field."], "structure_from_the_learned_potential": {"cubic_cell_side_angstrom": 15.078, "positions_angstrom": {"Ge": [[2.353, 3.524, 10.743], [6.28, 8.425, 12.261], [5.962, 10.927, 15.012], [2.437, 3.154, 6.691], [12.636, 5.361, 3.357]], "Sb": [[14.503, 3.903, 13.575], [0.187, 0.147, 5.536], [8.519, 1.711, 8.752], [4.443, 11.135, 8.098], [13.574, 11.61, 11.522], [1.506, 4.042, 2.918], [0.373, 7.156, 10.803], [8.205, 11.665, 4.362], [7.316, 11.89, 10.592], [0.18, 11.707, 0.284], [11.222, 8.001, 10.672], [10.168, 13.351, 8.497], [3.633, 14.399, 1.046], [7.191, 5.618, 9.534], [3.55, 7.211, 8.603], [10.36, 4.238, 12.499], [9.236, 6.292, 4.966], [10.981, 12.427, 0.541], [13.544, 8.007, 14.192], [8.726, 9.829, 7.59], [7.569, 14.217, 1.538], [12.542, 8.625, 6.048], [0.158, 8.325, 2.985], [8.015, 7.175, 0.971], [2.536, 11.65, 4.471], [13.599, 0.155, 1.595], [3.783, 7.424, 15.074], [0.583, 11.204, 7.877], [5.732, 2.515, 4.373], [1.127, 0.23, 12.764], [4.975, 5.724, 3.465], [10.444, 3.27, 0.9], [12.229, 4.688, 7.617], [5.056, 0.544, 10.321]], "Te": [[10.086, 10.741, 10.03], [14.884, 2.488, 11.113], [14.059, 6.134, 5.565], [3.0, 1.62, 4.449], [5.459, 8.316, 2.219], [4.482, 12.83, 10.782], [4.116, 9.744, 13.297], [13.609, 9.291, 8.764], [14.527, 10.503, 4.862], [6.137, 1.611, 1.583], [8.329, 2.956, 14.099], [13.007, 5.627, 11.16], [2.692, 1.341, 8.829], [3.92, 9.531, 5.654], [6.194, 6.028, 14.153], [2.435, 12.859, 13.988], [2.099, 9.82, 1.577], [8.071, 4.881, 2.615], [8.783, 6.746, 11.677], [7.197, 12.348, 7.401], [2.795, 13.355, 6.772], [13.584, 13.136, 6.886], [12.126, 2.183, 13.817], [5.232, 4.091, 7.247], [8.174, 3.634, 6.482], [2.391, 6.167, 4.605], [8.919, 14.941, 4.632], [10.798, 5.901, 14.944], [11.144, 7.647, 3.3], [4.699, 6.039, 10.941], [6.315, 9.18, 9.481], [4.764, 12.534, 2.86], [13.141, 9.591, 1.432], [1.812, 5.819, 12.878], [7.613, 8.848, 4.814], [9.675, 14.822, 14.842], [8.992, 14.506, 10.83], [7.929, 10.619, 13.177], [14.632, 5.683, 1.417], [13.442, 13.666, 13.525], [14.814, 2.26, 7.32], [3.658, 4.387, 1.103], [10.375, 6.934, 7.777], [12.79, 14.245, 9.314], [3.786, 1.584, 12.643], [5.973, 6.646, 6.198], [8.831, 10.897, 1.663], [13.676, 1.825, 3.859], [6.368, 0.088, 5.741], [2.444, 9.549, 9.797], [10.627, 11.238, 5.782], [10.686, 0.515, 6.694], [1.246, 5.467, 8.676], [0.757, 13.727, 2.466], [11.237, 9.309, 13.302], [10.835, 3.688, 5.327], [7.03, 3.103, 10.819], [0.832, 12.729, 10.359], [5.91, 13.642, 14.378], [10.934, 2.791, 9.684], [0.3, 9.834, 12.939], [0.951, 1.906, 15.076], [11.835, 13.424, 3.016]]}}, "structure_relaxed_by_dft": {"cubic_cell_side_angstrom": 15.266, "positions_angstrom": {"Ge": [[2.37, 3.522, 10.98], [6.484, 8.51, 12.429], [6.105, 10.977, 15.19], [2.558, 3.048, 6.854], [12.829, 5.856, 3.945]], "Sb": [[14.693, 3.772, 13.849], [0.206, 0.12, 5.567], [8.521, 1.697, 8.929], [4.621, 11.353, 8.208], [13.797, 11.703, 11.657], [1.353, 4.334, 3.48], [0.391, 7.291, 11.026], [8.394, 11.898, 4.252], [7.555, 11.996, 10.77], [0.181, 11.792, 0.277], [11.219, 8.031, 10.892], [10.349, 13.742, 8.531], [3.589, 14.461, 1.048], [7.232, 5.659, 9.529], [3.49, 7.157, 8.527], [10.56, 4.172, 12.58], [9.162, 6.161, 5.13], [11.13, 12.581, 0.543], [13.644, 8.065, 14.448], [8.861, 10.142, 7.592], [7.557, 14.463, 1.521], [12.661, 8.938, 6.131], [0.094, 8.595, 3.025], [8.001, 7.068, 0.831], [2.714, 12.084, 4.72], [13.798, 0.126, 1.526], [3.793, 7.436, 15.265], [0.73, 11.073, 8.14], [5.722, 2.429, 4.116], [1.125, 0.085, 12.887], [4.943, 5.965, 3.581], [10.434, 3.069, 0.765], [12.27, 4.923, 7.73], [4.997, 0.499, 10.447]], "Te": [[10.264, 11.045, 10.013], [15.071, 2.542, 11.331], [14.356, 6.503, 5.976], [3.073, 1.47, 4.594], [5.573, 8.379, 2.136], [4.553, 13.008, 10.901], [4.249, 9.741, 13.498], [13.777, 9.449, 8.878], [14.68, 10.606, 4.905], [6.119, 1.633, 1.38], [8.405, 2.901, 14.005], [13.09, 5.835, 11.386], [2.597, 1.319, 9.045], [4.059, 9.855, 5.699], [6.069, 5.83, 14.389], [2.471, 12.938, 14.13], [2.096, 10.016, 1.668], [8.038, 4.92, 2.644], [8.879, 6.582, 11.85], [7.262, 12.544, 7.544], [3.231, 13.599, 7.069], [13.909, 13.322, 6.999], [12.237, 2.074, 13.967], [5.542, 4.39, 7.125], [8.144, 3.633, 6.477], [2.41, 6.74, 4.676], [9.143, 15.173, 4.562], [10.864, 5.736, 15.118], [11.187, 7.793, 3.462], [4.808, 6.305, 10.925], [6.57, 9.416, 9.833], [4.795, 12.635, 2.838], [13.249, 9.774, 1.41], [1.766, 5.86, 13.074], [7.895, 9.063, 4.679], [9.677, 14.88, 14.969], [9.267, 14.905, 10.913], [8.074, 10.747, 13.335], [14.321, 5.256, 1.888], [13.685, 13.779, 13.593], [15.158, 2.361, 7.242], [3.313, 4.466, 1.453], [10.418, 7.037, 7.848], [12.989, 14.273, 9.418], [3.81, 1.48, 12.818], [6.223, 7.157, 6.131], [9.226, 10.881, 1.786], [13.94, 1.722, 3.854], [6.535, 0.12, 5.483], [2.525, 9.46, 9.904], [10.748, 11.52, 5.857], [10.725, 0.831, 6.698], [1.232, 5.451, 8.897], [0.665, 13.777, 2.415], [11.383, 9.361, 13.452], [11.321, 3.959, 5.112], [6.998, 3.179, 10.879], [0.93, 12.688, 10.513], [5.884, 13.693, 14.599], [10.968, 2.898, 9.629], [0.262, 9.814, 13.123], [0.987, 1.748, 15.224], [12.004, 13.645, 2.965]]}}, "structure_as_vasp_had_left_it": {"cubic_cell_side_angstrom": 15.223, "positions_angstrom": {"Ge": [[2.278, 3.564, 10.894], [6.433, 8.431, 12.372], [6.118, 10.954, 15.167], [2.426, 3.294, 6.789], [12.762, 5.422, 3.474]], "Sb": [[14.642, 3.842, 13.816], [0.198, 0.27, 5.56], [8.512, 1.675, 8.843], [4.615, 11.281, 8.202], [13.781, 11.694, 11.704], [1.471, 4.183, 3.009], [0.354, 7.346, 11.056], [8.444, 11.748, 4.246], [7.534, 12.006, 10.738], [0.232, 11.796, 0.41], [11.223, 8.035, 10.899], [10.306, 13.62, 8.561], [3.663, 14.446, 1.153], [7.141, 5.624, 9.438], [3.425, 7.213, 8.589], [10.507, 4.106, 12.497], [9.253, 6.325, 5.019], [11.195, 12.522, 0.615], [13.577, 8.076, 14.446], [8.778, 10.023, 7.575], [7.626, 14.37, 1.567], [12.681, 8.764, 6.116], [0.157, 8.411, 3.065], [8.132, 7.168, 0.796], [2.686, 11.839, 4.613], [13.766, 0.148, 1.626], [3.8, 7.463, 15.195], [0.655, 11.141, 8.084], [5.821, 2.519, 4.224], [1.082, 0.133, 12.88], [5.022, 5.846, 3.471], [10.335, 3.176, 0.813], [12.314, 4.861, 7.61], [4.918, 0.536, 10.277]], "Te": [[10.212, 10.978, 9.969], [14.965, 2.498, 11.303], [14.199, 6.208, 5.679], [3.072, 1.708, 4.528], [5.572, 8.354, 2.132], [4.492, 12.987, 10.808], [4.254, 9.769, 13.443], [13.721, 9.382, 8.901], [14.716, 10.53, 4.976], [6.207, 1.62, 1.489], [8.362, 2.864, 13.961], [13.053, 5.825, 11.402], [2.504, 1.432, 8.87], [3.915, 9.571, 5.751], [6.184, 6.024, 14.214], [2.479, 12.962, 14.198], [2.131, 9.899, 1.66], [8.066, 4.96, 2.534], [8.848, 6.558, 11.74], [7.237, 12.508, 7.454], [3.017, 13.432, 6.949], [13.856, 13.308, 6.919], [12.179, 2.123, 13.982], [5.331, 4.338, 7.24], [8.202, 3.764, 6.628], [2.43, 6.367, 4.6], [9.083, 15.106, 4.664], [10.808, 5.812, 15.056], [11.258, 7.712, 3.407], [4.724, 6.22, 10.952], [6.518, 9.354, 9.69], [4.867, 12.547, 2.886], [13.25, 9.701, 1.529], [1.756, 5.824, 13.078], [7.691, 8.983, 4.768], [9.741, 14.814, 14.974], [9.19, 14.723, 10.947], [8.051, 10.692, 13.275], [14.706, 5.771, 1.477], [13.637, 13.76, 13.653], [14.956, 2.419, 7.339], [3.638, 4.44, 1.205], [10.42, 7.058, 7.763], [12.952, 14.357, 9.326], [3.772, 1.499, 12.68], [5.954, 7.012, 6.266], [9.215, 10.806, 1.732], [13.818, 1.875, 3.878], [6.486, 0.163, 5.627], [2.477, 9.54, 9.946], [10.778, 11.327, 5.849], [10.804, 0.725, 6.695], [1.094, 5.557, 8.884], [0.739, 13.833, 2.582], [11.332, 9.44, 13.424], [10.924, 3.693, 5.392], [6.959, 3.115, 10.806], [0.898, 12.779, 10.485], [5.921, 13.69, 14.595], [10.915, 2.857, 9.73], [0.291, 9.866, 13.204], [0.972, 1.801, 0.001], [12.0, 13.58, 3.082]]}}, "notes_on_the_results": {"why_null": "Values of hse06_gap_between_levels_at_gamma_ev that aren't known to be sound are left out. Values of youngs_modulus_gpa, bulk_modulus_gpa and shear_modulus_gpa that aren't known to be sound are left out."}, "run_times": ["melt and quench on a learned NEP in LAMMPS, and an anneal on PET-MAD-S 1.6, 6 runs (98 to 102 atoms): 920 to 996 s each on 4 vCPUs (Intel Xeon).", "r²SCAN+rVV10 relaxation in our DFT code, 6 runs (98 to 102 atoms): 69 to 187 s each on 8 vCPUs (AMD EPYC).", "r²SCAN optical spectrum and HSE06 levels in our DFT code, 6 runs (98 to 102 atoms): 123 to 154 s each on 16 vCPUs (AMD EPYC)."]}